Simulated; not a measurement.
{"formula": "Ni4Rh3Ir4", "space_group": "Immm", "property": "magnetocrystalline anisotropy and orbital moments", "method": {"name": "r²SCAN with spin–orbit coupling, in the projected form, by second variation, summed by tetrahedra", "program": "dft", "known_error": "On 20 ferromagnetic metals in our tests, given their measured structures and orders, it had the measured easy direction for 16 and the anisotropy constant within a factor of two for 10, but another order can reverse its sign. r²SCAN has no unique form for spins that can tilt. On 60 random magnets with small cells, in the DFT code but with smearing, older PAW data and coarser k-meshes, the spin–orbit part in its multicollinear form, which we trust less, differed from the projected form's by a median of 21%, and had the other sign for 6. In the projected form, second variation came within 10% of self-consistent runs for 56 of the 58 of those that had both."}, "notes": ["With so heavy an element, second variation can be a third off a self-consistent result.", "The anisotropy is for 0 K, and includes the dipolar energy. We haven't tested the orbital moments against measurements."], "caution": "The crystal's structure or ground state is in some doubt; see the notes after the results.", "values": {"anisotropy_constant_MJ_per_m3": 0.44, "anisotropy_energy_meV_per_magnetic_atom": 0.13, "easy_axis": "a", "hard_axis": "c", "direction_is_clear_of_the_k_point_error": true, "orbital_moments_μB": {"spins along a": {"Ni1": -0.001, "Ni2": 0.026, "Rh1": 0.037, "Rh2": -0.001, "Ir1": -0.032, "Ir2": -0.001}, "spins along b": {"Ni1": 0.011, "Ni2": 0.031, "Rh1": 0.037, "Rh2": 0.006, "Ir1": -0.006, "Ir2": 0.004}}}, "structure": {"cell": {"a": 2.682, "b": 3.655, "c": 28.789}, "sites": [["Ni", "4i", 0, 0, 0.1824], ["Ni", "4i", 0, 0, 0.4546], ["Rh", "2a", 0, 0, 0], ["Rh", "4i", 0, 0, 0.3637], ["Ir", "4i", 0, 0, 0.0894], ["Ir", "4i", 0, 0, 0.2734]], "relaxed_in": "r²SCAN", "starting_structure": "a calculated one from the Alexandria database"}, "ground_state": {"method": "r²SCAN", "program": "dft", "energy_above_hull_meV_per_atom": 35, "magnetic_order": "antiferromagnetic", "kind_of_order_is_decided_in_this_method": false}, "notes_on_the_results": {"notes": ["In the calculated order, spins are parallel out to 11.63 Å, and opposed in all of the Ni2–Ni2 pairs at 12.00 Å and in none at 12.21 Å. That leaves out the Ni atoms with smaller moments. An element's sites are numbered as they come in the structure. The real crystal's pattern can be another.", "Spin–orbit coupling is added to the collinear state by second variation. In r²SCAN the spin moments within atomic spheres are Ni1 ±0.20, Ni2 ±0.46, Rh1 ±0.38, Rh2 ±0.13, Ir1 ±0.04, Ir2 ±0.04 μB. The magnetic atoms are taken to be those of Ni2 and Rh1.", "The easiest direction is a. Spins along b cost 0.128 meV per magnetic atom more, and along c, the hardest, 0.317. The barrier between the first two is K = 0.44 MJ/m³, to within about 0.18 from the k-points and how they are summed.", "In meV per magnetic atom, the energy along b less that along a is made of +0.108 from spin–orbit coupling in second variation with smearing, +0.020 from removing the smearing and +0.000 from the dipolar fields between the atoms (without a sample's shape). Half the change in each element's spin–orbit energy is Ni −0.017, Rh −0.016, Ir +0.128. That splits what two elements cause together equally between them, and would add up to the first part if second order were exact.", "Orbital moments are means over a site's atoms, projected on orthogonalised (Löwdin) atomic orbitals, in second variation, and positive where parallel to the atom's spin.", "The dipolar part is summed over the spin density of the run without spin–orbit coupling. It leaves out each atom's field on itself, taking an atom to be all the points that lie nearest to it.", "In its projected form, r²SCAN sees the spin density only along the direction that is being tested, so a tilt of the spins away from that direction has no exchange field.", "The finest k-mesh has 1,232 points. The directions' energies are summed on it by tetrahedra, which have no smearing but converge more slowly with the k-mesh. The density, the spin and orbital moments and the elements' shares have a Gaussian smearing of 0.1 eV. The PAW data and the cutoff, of 627 eV, are the defaults of the DFT code.", "The remaining notes are on the crystal's structure and ground state.", "The magnetic order is undecided, since the lowest states are too close to rank with confidence. DFT often gives a metal weak moments that the real one lacks, so this one's may not be real."]}, "run_times": {"this_property": ["r²SCAN single point (22 atoms, 154 k-points, spin-polarised): 33 s on 16 vCPUs (Intel Xeon).", "NumPy and SciPy, dipolar sum over the spin density: 6 s on 16 vCPUs (Intel Xeon).", "r²SCAN single point with force-theorem magnetic anisotropy, continued from the converged state, 2 runs (22 atoms, 154 k-points, spin-polarised): 2.3 min and 8.0 min (1,232-point k-mesh for the non-self-consistent bands) on 16 vCPUs (Intel Xeon).", "Together these used 2.9 vCPU-hours."]}}